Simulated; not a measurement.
{"formula": "La3CoInS7", "space_group": "P6_3", "property": "magnetic ordering temperature, exchange couplings and magnons", "method": {"name": "r²SCAN fit to collinear orders' energies, with a classical Monte Carlo", "program": "The DFT code and UppASD 6.0.2", "known_error": "On insulators in our tests, it came within a quarter of the measured ordering temperature for 8 of 17, and was mostly too high."}, "notes": ["Those differ slightly, which adds to the error of any difference between the runs, and can by itself fail a check.", "The couplings are from the energies of collinear orders, with the relaxed crystal held. 10 runs were made, in cells of up to 48 atoms. The k-meshes have 24 to 45 points. The order's distortion, which is averaged out of the structure, is left out of these runs too. It lowers the calculated order, so the model can understate that order's stability and its ordering temperature.", "The Curie–Weiss temperature is much rougher than an ordering temperature, and can have the wrong sign where couplings compete.", "With the same couplings, quantum spins S would have mean-field and Curie–Weiss temperatures (S + 1)/S times as large as these classical ones.", "The remaining notes are on the crystal's structure and ground state.", "r²SCAN can choose the wrong magnetic order, or give one to a crystal that really has none."], "caution": "Some of these results are doubtful; see the notes after them.", "values": {"neel_temperature_K": null}, "structure": {"cell": {"a": 10.155, "c": 6.353}, "sites": [["La", "6c", 0.1515, 0.3736, 0], ["Co", "2a", 0, 0, 0.1869], ["In", "2b", "1/3", "2/3", 0.5713], ["S", "2b", "1/3", "2/3", 0.193], ["S", "6c", 0.0822, 0.5669, 0.7372], ["S", "6c", 0.0942, 0.2243, 0.4191]], "relaxed_in": "r²SCAN", "starting_structure": "a measured one from the Crystallography Open Database"}, "ground_state": {"method": "r²SCAN", "program": "dft", "energy_above_hull_meV_per_atom": 29, "magnetic_order": "antiferromagnetic"}, "notes_on_the_results": {"notes": ["The fit is too poor for any of the figures below to be given as a value. Such a misfit comes from couplings of more than two spins, from orbitals that are filled differently in different orders, or from longer couplings than could be fitted.", "They are fitted to E = −Σ J e·e over pairs of unit vectors, so a positive J favours parallel spins. There are 3 couplings, out to 10.2 Å, which take in those of longer bonds. Of the couplings, 2 are too small to tell from none, and taken as none. The fit misses the energies by 4.1 meV per spin, where those energies span 11 meV per spin. The spins are Co 3.0 μB, by the orders' net moments.", "The chief couplings in meV, each with the first atom's number of such neighbours: Co–Co +2.14 (2 at 3.18 Å).", "All of one atom's couplings add up to: Co +4.29 meV.", "In the model this order is stable against every small turn, so no spiral, canting or other order lies lower.", "In a classical Monte Carlo (UppASD) it orders at 0.44 K, against 17 K in mean field. Its couplings of over a twentieth of the strongest join the spins only into chains. The Monte Carlo's figure then rests on what little holds the order together, and on the shape of the sample that was simulated, so it isn't given as a value. Whether and where the real crystal orders would also depend on quantum fluctuations and on the anisotropy, which is left out. The Curie–Weiss temperature is +17 K.", "Magnons, by UppASD's linear spin-wave theory without anisotropy: their band is 5.7 meV wide, and a softer mode lies below the long waves, so no speed is given for them.", "The remaining notes are on the crystal's structure and ground state.", "In its magnetic order, a distortion shifts atoms by up to 0.02 Å, which is averaged out in the structure that is given.", "Without a U, the gap in r²SCAN of a compound with moments on an open d shell can be several times too narrow."]}, "run_times": {"this_property": ["r²SCAN single point, 8 runs (spin-polarised): from 22 s (24 atoms, 45 k-points) to 1.8 min (48 atoms, 24 k-points) on 16 vCPUs (AMD EPYC), summing to 8.3 min.", "r²SCAN single point, 2 runs (spin-polarised): 36 s (24 atoms, 45 k-points) and 2.0 min (48 atoms, 3×3×3 k-mesh) on 16 vCPUs (AMD EPYC).", "UppASD, classical Heisenberg Monte Carlo temperature scan with the model's ground state and spin waves (4 spins and 4 couplings per cell, supercells of some thousands of spins): 17 s on 16 vCPUs (Intel Xeon).", "Together these used 3.0 vCPU-hours."]}}